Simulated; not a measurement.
{"molecule": "HfI(NMe2)", "what": "The cross section and rate for the ionisation of (dimethylamido)iodohafnium by electrons, with its polarisability, in the gas", "formula": "C2H6HfIN", "ligands": {"NMe2": "dimethylamido"}, "about": "Each species is calculated as one molecule in vacuum, in its lowest form found. Molecules are chosen to fill series, and some have never been made.", "series": ["The ions of Hf(NMe2)X, in the gas", "The ions of HfIX, in the gas", "The ions of HfI₂₋ₙ(NMe2)ₙ, in the gas", "The ions of HfI(NMe2)ₙ, in the gas"], "method": {"structure": "The lowest form found of the neutral, a singlet, from starts that the learned potential OrbMol-v2 proposed. It was relaxed in ωB97X-D3(BJ), in PySCF.", "cross_section": "The binary-encounter-Bethe (BEB) model of Kim and Rudd (Phys. Rev. A 50, 3954), a formula with no fitted constant, on the binding and kinetic energies of Hartree–Fock orbitals from PySCF 2.15.1. Those are in def2-TZVP. The level with the largest share (91%) of the orbital that ωB97X-D3(BJ)'s ion lacks is moved to ωB97M-V's vertical ionisation energy, as is any that lies above that, and the others keep Hartree–Fock's energies, which are often too deep. The rates depend strongly on those levels, so they're rougher than the peak. It's the total over all the ions that a collision gives, but leaves out excitation followed by autoionisation. Orbitals of like energies are listed together. Atoms beyond Ne have that basis uncontracted, and SBKJC core potentials, after Huo and Kim (Chem. Phys. Lett. 319, 576). Ionisation from those cores is left out.", "on_G₀W₀'s_levels": "The same sum, on ωB97X-D3(BJ)'s orbitals in that basis, with their binding energies from PySCF's G₀W₀ (density-fitted, by analytic continuation), and with no level moved. Each estimates a band of the photoelectron spectrum, without spin–orbit coupling, though beyond about 20 eV a real band often breaks up into satellites. Levels that DFT puts deeper than 40 eV only keep DFT's energies, and are marked so. A level's make-up is Löwdin's, in the free atoms' orbitals. Each spin has levels of its own, which only roughly stand for the ion's multiplets.", "dipole_and_polarisability": "ωB97M-V without its VV10 term, in PySCF, with all electrons in x2c-TZVPPall and diffuse functions. The polarisability is the electronic part alone, from the dipole in small static fields."}, "checks_against_measurements": ["On 1 measured peak cross section of a transition metal's compound, BEB on Hartree–Fock's levels is off by 0.30 Å² (2.0%), but that is too few to judge. BEB on G₀W₀'s levels is off by 9.7%.", "The rates, and the cross sections away from the peak, aren't checked.", "On 23 measured first photoelectron bands of transition metals' compounds (mostly closed shells), G₀W₀ is off by a mean of 0.25 eV (2.6%) and at most 0.7 eV, which passes the limit of 5% that was set beforehand. Their deeper levels aren't checked.", "On 16 measured polarisabilities (of hydrides, halides, three metallocenes and OsO4), ωB97M-V is off by a mean of 0.31 Å³ (3.6%), which passes the limit of 6% that was set beforehand, as do its trends. It had no case like this one, so this counts as unchecked."], "vertical_ionisation_energy_eV": {"ωB97M-V": 6.82, "PBE0-D3(BJ)": 6.6, "r²SCAN-D4": 6.62, "B2GP-PLYP-D3(BJ)": 6.61, "CCSD(T)": 6.81}, "Hartree–Fock_orbitals_[binding_eV,kinetic_eV,electrons]": [[7.2, 19.0, 1, "moved to the ionisation energy"], [7.5, 22.8, 1], [9.8, 32.9, 1], [10.0, 27.5, 1], [10.1, 13.3, 2], [10.2, 17.6, 1], [10.3, 24.8, 1], [11.2, 17.5, 2], [13.1, 39.4, 2], [14.5, 33.7, 2], [15.2, 27.6, 2], [16.7, 33.9, 2], [17.3, 26.1, 2], [17.6, 28.9, 2], [22.9, 39.6, 2], [23.7, 11.7, 2], [26.3, 36.8, 2], [32.3, 47.2, 2], [44.4, 44.3, 2], [45.3, 42.8, 4], [81.7, 33.1, 2], [306.5, 436.0, 4], [423.0, 601.9, 2]], "BEB_cross_section_Å²": {"8 eV": 0.352, "10 eV": 1.13, "12 eV": 2.82, "15 eV": 5.46, "20 eV": 9.42, "30 eV": 14.3, "50 eV": 17.6, "70 eV": 17.8, "100 eV": 16.8, "200 eV": 12.8, "500 eV": 7.29, "1000 eV": 4.37}, "its_peak": {"eV": 62, "Å²": 17.9}, "BEB_rate_coefficient_for_Maxwellian_electrons_m³_per_s": {"kT = 2 eV": {"value": 1.6e-15, "with_the_methods'_highest_and_lowest_ionisation_energies": [1.6e-15, 1.7e-15]}, "kT = 3 eV": {"value": 8.5e-15, "with_the_methods'_highest_and_lowest_ionisation_energies": [8.5e-15, 8.9e-15]}, "kT = 5 eV": {"value": 3.9e-14, "with_the_methods'_highest_and_lowest_ionisation_energies": [3.9e-14, 4e-14]}, "kT = 10 eV": {"value": 1.6e-13, "with_the_methods'_highest_and_lowest_ionisation_energies": [1.6e-13, 1.6e-13]}}, "on_G₀W₀'s_levels": {"G₀W₀_levels_[binding_eV,kinetic_eV,electrons,make-up]": [[6.6, 19.5, 2, "51% Hf 6s, 42% Hf 5d"], [9.2, 37.4, 2, "59% N 2p"], [9.8, 14.7, 4, "85% I 5p"], [10.7, 19.1, 2, "76% I 5p"], [12.1, 38.8, 2, "36% N 2p, 21% C 2p"], [13.7, 33.9, 2, "52% C 2p, 33% H 1s"], [14.4, 28.3, 2, "59% C 2p, 37% H 1s"], [15.6, 35.3, 2, "47% C 2p, 29% N 2p"], [16.1, 27.8, 4, "50% C 2p, 24% H 1s"], [20.4, 11.2, 2, "89% I 5s"], [20.4, 41.3, 2, "31% H 1s, 22% C 2s"], [23.4, 38.0, 2, "47% C 2s, 31% H 1s"], [27.7, 47.9, 2, "41% N 2s, 27% C 2s"], [41.4, 43.4, 6, "98% Hf 5p", "DFT's"], [73.7, 33.7, 2, "98% Hf 5s", "DFT's"], [280.6, 435.5, 4, "99% C 1s", "DFT's"], [392.2, 601.4, 2, "100% N 1s", "DFT's"]], "BEB_cross_section_Å²": {"8 eV": 0.666, "10 eV": 1.78, "12 eV": 3.84, "15 eV": 6.88, "20 eV": 11.3, "30 eV": 16.7, "50 eV": 19.9, "70 eV": 20.0, "100 eV": 18.7, "200 eV": 14.1, "500 eV": 7.97, "1000 eV": 4.77}, "its_peak": {"eV": 60, "Å²": 20.1}, "BEB_rate_coefficient_for_Maxwellian_electrons_m³_per_s": {"kT = 2 eV": 2.3e-15, "kT = 3 eV": 1.1e-14, "kT = 5 eV": 4.9e-14, "kT = 10 eV": 1.9e-13}, "agreement": "Its first level, at 6.61 eV, is 2% below ωB97M-V's vertical ionisation energy without its spin–orbit shift. Its peak is 13% above that on Hartree–Fock's levels, and its rate at kT = 3 eV is 33% above theirs."}, "in_ωB97M-V": {"dipole_moment_D": 3.61, "mean_polarisability_Å³": 20.4}, "atoms_in_ωB97X-D3(BJ)_Å": "Hf 0.000 0.000 0.000; I 2.521 0.403 -0.771; C -0.596 -2.292 2.143; N -0.960 -1.215 1.247; C -2.392 -0.929 1.248; H 0.481 -2.464 2.100; H -1.105 -3.225 1.868; H -0.865 -2.052 3.180; H -2.739 -0.618 2.240; H -2.634 -0.105 0.555; H -2.975 -1.798 0.921", "run_times": ["ωB97X-D3(BJ) relaxations of a neutral species, with its vibrations, and its single points in four functionals and with spin–orbit coupling, and its ions at that structure, its Hartree–Fock orbitals and its dipole in small fields, in PySCF (11 atoms): 2,359 s on 8 vCPUs (AMD EPYC).", "ωB97X-D3(BJ) single points of a neutral and its cation, with the neutral's Hartree–Fock orbitals and G0W0 levels, in PySCF (11 atoms): 132 s on 8 vCPUs (Intel Xeon)."]}